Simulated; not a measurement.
{"formula": "VRh2Zn", "space_group": "Fm-3m", "property": "plasma frequency and Fermi velocity", "method": {"name": "r²SCAN", "program": "The DFT code and BoltzTraP2 26.3.1", "known_error": "In our tests on 28 metals, its plasma frequencies missed the measured ones by 13% in the median and were mostly too high, most of all in the magnets Fe and FeSn, at 1.7 and 2.6 times the measured."}, "notes": ["BoltzTraP2 interpolated the bands from 4641 irreducible k-points. The sums over the Fermi surface are at 300 K, without spin–orbit coupling, averaged over magnetic domains. The plasma frequency is Drude's, unscreened. All electrons are taken to have one mean free path λ, which isn't calculated. Correlations that make electrons heavier are left out.", "These are the figures of the magnetic order that is given, and can change much with that order.", "The remaining notes are on the crystal's structure and ground state.", "r²SCAN can give a metal moments that are too large, or that the real one lacks, and can choose the wrong order."], "caution": "The crystal's structure or ground state is in some doubt; see the notes after the results.", "values": {"plasma_frequency_eV": 2.58, "rms_fermi_velocity_1e5_m_per_s": 2.42, "resistivity_times_mean_free_path_1e-16_ohm_m2": 20.4, "spin_polarisation_of_current_percent": 38}, "structure": {"cell": {"a": 5.988}, "sites": [["V", "4a", 0, 0, 0], ["Rh", "8c", 0.25, 0.25, 0.25], ["Zn", "4b", 0.5, 0.5, 0.5]], "relaxed_in": "r²SCAN", "starting_structure": "a calculated one from the Materials Project"}, "ground_state": {"method": "r²SCAN", "program": "dft", "energy_above_hull_meV_per_atom": 20, "magnetic_order": "ferromagnetic", "kind_of_order_is_decided_in_this_method": false}, "notes_on_the_results": {"notes": ["The mean plasma frequency is 2.14 eV for the majority spin and 1.43 eV for the minority spin, which add in squares. In these sums the two spins have 0.49 and 0.10 states per eV and atom, with root-mean-square velocities of 2.20 and 3.28 × 10⁵ m/s. With one relaxation time, the current's spin polarisation is 38%, in favour of the majority spin.", "The remaining notes are on the crystal's structure and ground state.", "The magnetic order is undecided, since no other order was obtained on this structure.", "A distortion to a lower symmetry strains the crystal by up to 0.9% and shifts atoms by up to 0.05 Å, which is averaged out in the structure that is given."]}, "run_times": {"this_property": ["r²SCAN single point with band energies, 28 runs (16 atoms, 1,024 k-points, spin-polarised): from 37 s (bands at 100 k-points) to 2.3 min (bands at 357 k-points) on 16 vCPUs, summing to 37 min.", "BoltzTraP2, band interpolation and Boltzmann transport, 5 runs (16 atoms, 29 bands): from 7 s (288 irreducible k-points) to 28 s (1,590 irreducible k-points) on 4 vCPUs (Intel Xeon), summing to 62 s.", "BoltzTraP2, band interpolation and Boltzmann transport (16 atoms, 29 bands, 4,641 irreducible k-points): 2.1 min on 32 vCPUs (Intel Xeon).", "Together these used 11 vCPU-hours."]}}